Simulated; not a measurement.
{"formula": "Ba2Ca3Bi4", "space_group": "P2_1/c", "property": "Seebeck coefficient against doping and temperature", "of": {"carriers": "holes"}, "method": {"name": "Boltzmann equation at a constant relaxation time, on r²SCAN's bands with spin–orbit coupling and without rVV10", "program": "The DFT code and BoltzTraP2 26.3.1", "known_error": "In our tests on 18 doped crystals with gaps under 1 eV in r²SCAN, it missed 76 measured coefficients by 24 μV/K in the median, and nine in ten by under 100. Our checks add no k-points between the lines that a note describes, so a value can occasionally be off by several times what they show, above all where many bands cross near an edge, as in a supercell."}, "notes": ["The undoped values hang on the gap, and the coefficient above all on the assumption that electrons and holes have the same relaxation time.", "Each mass is that of one parabolic band with as many holes and the same conductivity or Seebeck coefficient. Those are of the holes alone, and count the undoped crystal's own among them.", "The values without an axis are for grains of all orientations side by side. In so low a symmetry the axes are the conductivity's principal ones, which are found anew at each doping and temperature.", "While one sign of carrier conducts, the coefficient depends on how the relaxation time changes with energy, and not on its length. The second set of values has scattering in proportion to the density of states, which in doped crystals missed measurements by more, nearly always falling short, and sometimes had the wrong sign.", "The highest power factor is sought among the dopings of 10¹⁷ to 10²¹ per cm³ that give the coefficient the carriers' own sign, and leave the Fermi level within 0.5 eV of the gap.", "Doping only moves the Fermi level in the static crystal's bands, which is crude at 10²¹ per cm³. Phonon drag and polarons are left out, and whether the crystal can be so doped or so heated isn't calculated.", "The remaining notes are on the crystal's structure and ground state.", "The ground state's two gaps alone don't show whether spin–orbit coupling has inverted the bands.", "Without spin–orbit coupling, the gap in r²SCAN+rVV10 of a compound of Pb, Bi or Po can be far wider than the real one, as it is in PbTe and Bi₂Te₃.", "With spin–orbit coupling a gap in r²SCAN+rVV10 is usually too narrow, unless the bands are inverted, so it needn't be nearer the real one than the gap without."], "caution": "Some of these results are doubtful; see the notes after them.", "structure": {"cell": {"a": 8.363, "b": 9.279, "c": 8.704, "beta": 108.44}, "sites": [["Ba", "4e", 0.305, 0.1789, 0.445], ["Ca", "2a", 0, 0, 0], ["Ca", "4e", 0.2331, 0.64, 0.2166], ["Bi", "4e", 0.0165, 0.6469, 0.8401], ["Bi", "4e", 0.4138, 0.5404, 0.6326]], "relaxed_in": "r²SCAN+rVV10", "starting_structure": "a calculated one from the Alexandria database"}, "values": {"net_doping_per_cm3": [1e+18, 1e+19, 1e+20, 1e+21], "seebeck_coefficient_microvolt_per_K": {"300 K": [411, 280, 116, 11], "600 K": [163, 203, 171, 27], "900 K": [112, 121, 154, 45]}, "seebeck_coefficient_with_scattering_by_density_of_states_microvolt_per_K": {"300 K": [338, 181, 73, -22], "600 K": [215, 211, 125, -23], "900 K": [160, 159, 135, -9]}, "seebeck_coefficient_by_axis_microvolt_per_K": {"best conducting": {"300 K": [460, 297, 124, 8], "600 K": [279, 279, 178, 22], "900 K": [206, 206, 183, 39]}, "second": {"300 K": [407, 274, 120, 12], "600 K": [157, 218, 177, 26], "900 K": [108, 124, 168, 44]}, "third": {"300 K": [299, 242, 68, 28], "600 K": [-79, -39, 108, 74], "900 K": [-100, -101, -18, 96]}}, "conductivity_over_relaxation_time_1e18_per_ohm_m_s": {"300 K": [0.061, 0.51, 4.4, 19], "600 K": [0.78, 0.94, 3.7, 18], "900 K": [2.5, 2.6, 4.0, 16]}, "conductivity_over_relaxation_time_by_axis_1e18_per_ohm_m_s": {"best conducting": {"300 K": [0.081, 0.71, 6.7, 30], "600 K": [1.0, 1.3, 5.9, 28], "900 K": [3.3, 3.5, 6.0, 25]}, "second": {"300 K": [0.07, 0.58, 4.8, 24], "600 K": [0.86, 1.0, 4.3, 22], "900 K": [2.8, 2.9, 4.6, 19]}, "third": {"300 K": [0.033, 0.25, 1.5, 3.2], "600 K": [0.47, 0.47, 1.1, 3.6], "900 K": [1.4, 1.4, 1.4, 3.8]}}, "undoped_seebeck_coefficient_microvolt_per_K": {"300 K": 212, "600 K": 157, "900 K": 111}, "undoped_seebeck_coefficient_with_scattering_by_density_of_states_microvolt_per_K": {"300 K": 321, "600 K": 215, "900 K": 160}, "undoped_seebeck_coefficient_by_axis_microvolt_per_K": {"best conducting": {"300 K": 155, "600 K": 278, "900 K": 206}, "second": {"300 K": 413, "600 K": 146, "900 K": 105}, "third": {"300 K": -2, "600 K": -80, "900 K": -100}}, "undoped_conductivity_over_relaxation_time_1e18_per_ohm_m_s": {"300 K": 0.027, "600 K": 0.76, "900 K": 2.5}, "undoped_conductivity_over_relaxation_time_by_axis_1e18_per_ohm_m_s": {"best conducting": {"300 K": 0.031, "600 K": 0.98, "900 K": 3.3}, "second": {"300 K": 0.03, "600 K": 0.84, "900 K": 2.8}, "third": {"300 K": 0.02, "600 K": 0.47, "900 K": 1.4}}, "undoped_carriers_of_each_sign_per_cm3": {"300 K": 3.7e+17, "600 K": 1.5e+19, "900 K": 6.4e+19}, "fermi_level_below_the_valence_band_top_eV": {"300 K": [-0.06, 0.0, 0.08, 0.33], "600 K": [-0.06, -0.05, 0.05, 0.32], "900 K": [-0.04, -0.03, 0.02, 0.29]}, "conductivity_mass_in_electron_masses": {"300 K": [0.54, 0.55, 0.65, 1.5], "600 K": [0.7, 0.71, 0.77, 1.6], "900 K": [0.91, 0.92, 0.96, 1.8]}, "seebeck_mass_in_electron_masses": {"300 K": [0.83, 0.87, 0.93, 0.36], "600 K": [0.86, 0.86, 0.84, 0.45], "900 K": [0.79, 0.79, 0.77, 0.51]}, "highest_power_factor_over_relaxation_time_1e10_W_per_m_K2_s": {"300 K": 6.2, "600 K": 11, "900 K": 12}, "doping_at_that_power_factor_per_cm3": {"300 K": 6e+19, "600 K": 1e+20, "900 K": 2e+20}, "seebeck_coefficient_at_that_power_factor_microvolt_per_K": {"300 K": 149, "600 K": 163, "900 K": 136}, "gap_of_these_bands_eV": 0.22}, "ground_state": {"method": "r²SCAN+rVV10", "program": "dft", "energy_above_hull_meV_per_atom": 0, "magnetic_order": "none"}, "notes_on_the_results": {"notes": ["The undoped crystal's own electrons and holes change the coefficient by 10 μV/K or more up to 10¹⁸ per cm³ at 300 K, up to 10¹⁹ at 600 K and up to 10²⁰ at 900 K, and the second set's often at heavier doping and lower temperature too. Those values hang on the gap, and on giving electrons and holes the same relaxation time. r²SCAN usually makes a gap too narrow. HSE06 gives these bands a gap of 0.31 eV.", "The bands have a gap of 0.22 eV, against a gap of 0.45 eV without spin–orbit coupling.", "Within 0.3 eV of their top, the valence bands have maxima at the zone-boundary point k = (0.5, 0, 0) (one valley) and at Γ (one valley, 0.04 eV lower). Here k is in the reciprocal axes of the conventional cell. Valleys with a barrier of under 15 meV between them count as one. Where two bands cross, the interpolation can make the crossing look like a valley.", "The sums count the calculated bands' states within 1.2 eV of the band edges, with BoltzTraP2's limit on the Fermi function's argument (fd._FD_XMAX) set to 60. For the second set, our script finds the mean squared velocity at each energy in bins of 0.005 meV, on up to eight randomly shifted k-meshes.", "BoltzTraP2 interpolated the bands from 1,071 k-points that symmetry leaves distinct, and misses further points near the edges by about 1 meV. The crystal's lattice planes lie up to 9.3 Å apart, so each k-point near a band edge was put on a line of 16 across the zone, at right angles to those planes. As a check, the sums were repeated with lines of half as many, and with a Fourier series that is smoother from one line to the next, and on a coarser mesh of the interpolated bands, each time with other random shifts. That changes the given tables of Seebeck coefficients and conductivities by 2% or less, with a coefficient's size taken as at least 86 μV/K and at most 500."]}, "run_times": {"this_property": ["r²SCAN single point (18 atoms, 16 k-points): 17 s on 4 vCPUs (AMD EPYC).", "r²SCAN single point (18 atoms, 60 k-points): 14 s on 16 vCPUs (AMD EPYC).", "r²SCAN single point with band energies, 4 runs (18 atoms, 40 k-points): from 10 s (bands at 11 k-points) to 30 s (bands at 89 k-points) on 16 vCPUs (AMD EPYC), summing to 65 s.", "r²SCAN+SOC single point with band energies, 3 runs (18 atoms, 36 k-points): from 26 s (bands at 24 k-points) to 6.5 min (bands at 146 k-points) on 16 vCPUs, summing to 10 min.", "r²SCAN+SOC single point with band energies, 5 runs (18 atoms, 36 k-points): from 6.0 min (bands at 168 k-points) to 28 min (bands at 169 k-points) on 16 vCPUs (Intel Xeon), summing to 62 min.", "BoltzTraP2, band interpolation and Boltzmann transport, 4 runs (18 atoms, 13 bands): from 11 s (561 irreducible k-points) to 26 s (1,071 irreducible k-points) on 4 vCPUs (Intel Xeon), summing to 66 s.", "BoltzTraP2, band interpolation and search for valleys (18 atoms, 13 bands, 234 irreducible k-points): 1 s on 4 vCPUs (AMD EPYC).", "Together these used 20 vCPU-hours."]}}